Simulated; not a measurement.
{"formula": "V3Ir", "space_group": "Pm-3n", "property": "relaxed structure and ground state", "method": {"name": "PBE+D3", "program": "dft", "in_general": "The crystal is relaxed with density functional theory in a plane-wave PAW code, using PBE+D3, with spin. That is PBE, a GGA functional, with the D3(BJ) correction for dispersion forces. DFT starts from a learned potential's guess (PET-MAD or PET-OMat) where that lies near the starting structure, and from the starting structure too where the guess goes far. A few collinear magnetic orders are tried wherever a moment survives, and the relaxation keeps the starting symmetry unless such an order lowers it. All this is at 0 K, for perfectly ordered crystals, without zero-point energy, spin–orbit coupling or a Hubbard U."}, "structure": {"cell": {"a": 4.727}, "sites": [["V", "6c", 0.25, 0, 0.5], ["Ir", "2a", 0, 0, 0]], "relaxed_in": "PBE+D3", "starting_structure": "a measured one from the Crystallography Open Database", "before_relaxation": {"space_group": "Pm-3n", "cell": {"a": 4.786}, "sites": [["V", "6c", 0.25, 0, 0.5], ["Ir", "2a", 0, 0, 0]]}}, "values": {"volume_Å3_per_atom": 13.2, "density_g_per_cm3": 10.85, "formation_energy_eV_per_atom": -0.498, "band_gap_eV": 0.0, "magnetic_order": "none"}, "measured": ["Measured at an unlisted temperature: a = 4.786 Å (Giessen et al., Journal of the Less-Common Metals 13, 62, 1967; COD 1523683). The relaxed volume is 3.6% smaller."], "notes_on_the_results": {"notes": ["Relaxed V₃Ir: space group Pm-3n, 8 atoms in the primitive cell, 13.20 Å³ per atom, 10.85 g/cm³", "Neighbours: V has 10 V (2 at 2.36 and 8 at 2.89 Å) and 4 Ir at 2.64 Å. Ir has 12 V at 2.64 Å [icosahedron].", "Formation energy: −0.498 eV per atom, from bcc V (space group Im-3m) and fcc Ir (space group Fm-3m).", "Magnetism: no moments. No lower state came from starting with parallel or opposed spins.", "Band gap (PBE+D3): none, so it is a metal. The density of states at the Fermi level, averaged over about 0.1 eV, is 0.59 per eV per atom."]}, "run_times": {"this_calculation": ["PBE+D3 single point, 10 runs: from 3 s (8 atoms, 5×5×5 k-mesh, spin-polarised) to 3.3 min (16 atoms, 250 k-points, spin-polarised, light settings) on 4 vCPUs, summing to 6.8 min.", "PBE+D3 single point (16 atoms, 6×6×6 k-mesh, spin-polarised, light settings): 8 s on 16 vCPUs (AMD EPYC).", "PBE+D3 relaxation (8 atoms, 500 k-points, 5 steps): 21 s on 4 vCPUs (Intel Xeon).", "PBE+D3 single point with band energies, 2 runs (8 atoms, 500 k-points, bands at 85 k-points): 5 to 6 s each on 4 vCPUs (AMD EPYC).", "s-dftd3, D3 dispersion energies at several volumes (8 atoms): 2 s on 4 vCPUs (AMD EPYC).", "Together these used 31 vCPU-minutes."]}}